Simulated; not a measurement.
{"formula": "Ni2HfSn", "space_group": "Fm-3m", "property": "sound speeds, the Debye temperature, and rough estimates of the thermal conductivity", "method": {"name": "Christoffel's equation for sound, starting from the crystal as relaxed in r²SCAN", "program": "VASP 6.6.1", "run_in": "r²SCAN", "by_quantity": ["Debye temperature, longitudinal speed of sound, transverse speed of sound: r²SCAN, from the elastic constants"], "in_general": "The elastic constants, from strained cells in the ground state's own method, give the speeds and the Debye temperature. Cahill's model gives the conductivity of a glass, and Slack's formula a rough one for the crystal, with no scattering calculated and the anharmonicity guessed from Poisson's ratio. In our test on 51 measured crystals, with r²SCAN's elastic constants, Slack's was typically off by a factor of 2.6, either way. The ground state's own program gives the stresses. Our own scripts fit the elastic constants to them, and apply the published formulas."}, "structure": {"cell": {"a": 6.221}, "sites": [["Ni", "8c", 0.25, 0.25, 0.25], ["Hf", "4a", 0, 0, 0], ["Sn", "4b", 0.5, 0.5, 0.5]], "relaxed_in": "r²SCAN", "starting_structure": "a measured one from the Crystallography Open Database"}, "values": {"longitudinal_sound_speed_of_a_polycrystal_in_km/s": 4.64, "shear_sound_speed_of_a_polycrystal_in_km/s": 2.23, "Debye_mean_of_the_sound_speeds_in_km/s": 2.47, "highest_sound_speed_in_any_direction_in_km/s": 4.99, "lowest_sound_speed_in_any_direction_in_km/s": 1.64, "acoustic_impedance_of_a_polycrystal_in_MRayl": 53.1, "Debye_temperature_from_the_elastic_constants_in_K": 297, "least_lattice_thermal_conductivity_at_300_K_by_Cahill's_model_in_W/(m_K)": 0.76, "lattice_thermal_conductivity_at_300_K_by_Slack's_formula_in_W/(m_K)": null}, "notes_on_the_results": {"notes": ["Sound, from the elastic constants by VASP's r²SCAN: in a polycrystal 4.64 km/s lengthwise and 2.23 in shear, from a bulk modulus of 171 GPa, a shear modulus of 56.7 GPa and a density of 11.44 g/cm³. Its acoustic impedance is 53.1 MRayl.", "The three waves' speeds in km/s are 4.31, 2.73 and 2.73 along a. Over all directions they range from 1.64 to 4.99.", "Debye temperature: 297 K, from a mean speed of 2.47 km/s, which is over the single crystal's directions and weights the slowest waves most.", "Cahill's model gives 0.76 W/(m K) at 300 K for the conductivity that its lattice would have as a glass, which is roughly the least that it could have.", "In r²SCAN it is a metal, whose electrons carry and scatter heat, so Slack's estimate is left out."]}, "run_times": {"this_calculation": ["The learned potential PET-OMat, finite-difference Hessian to precondition DFT's relaxation, 2 runs (4 atoms): 8 to 9 s each on 4 vCPUs (AMD EPYC).", "VASP, r²SCAN relaxation in a fixed cell for the elastic constants, 2 runs (4 atoms, 17×17×17 k-mesh, 2 steps): 13 to 19 min each on 16 vCPUs (AMD EPYC).", "Together these used 8.5 vCPU-hours."]}}